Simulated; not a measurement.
{"formula": "C8H11ClCoN3O5P", "space_group": "C2/m", "property": "magnetic ground state among collinear orders", "method": {"name": "r²SCAN+rVV10", "program": "dft", "known_error": "On insulators without a U in our tests, it told rightly whether a magnet has a net moment or is an antiferromagnet in 124 of 135, missed measured ordered moments by 0.4 μB on average, and gave an order to 9 of 22 that really have none. Its competing phases and elements may have used one too. Put on one zero, their energies agreed within 0.13 meV per atom in nine of ten, but about one magnetic run in fifty ended in another state."}, "notes": ["The moments are spins alone, and a site's is that within a sphere whose radius is about 0.4 of its atom's shortest bond.", "A label such as O4 counts that element's sites, in the structure's order.", "Without a U, the gap in r²SCAN+rVV10 of a compound with moments on an open d shell can be several times too narrow."], "caution": "Some of these results are doubtful; see the notes after them.", "structure": {"cell": {"a": 20.755, "b": 7.373, "c": 8.321, "beta": 100.53}, "sites": [["Co", "4e", 0.25, 0.25, 0], ["C", "4i", 0.0286, 0, 0.2135], ["C", "4i", 0.0974, 0, 0.715], ["C", "8j", 0.002, 0.1642, 0.7657], ["C", "8j", 0.0648, 0.163, 0.7301], ["C", "8j", 0.1264, 0.1466, 0.1336], ["P", "4i", 0.1815, 0, 0.6875], ["O", "4i", 0.1751, 0, 0.4965], ["O", "4i", 0.2836, 0, 0.4002], ["O", "4i", 0.3994, 0, 0.6423], ["O", "8j", 0.214, 0.1738, 0.7592], ["N", "4i", 0.0908, 0, 0.1646], ["N", "8j", 0.18, 0.0927, 0.086], ["H", "4i", 0.2195, 0, 0.4573], ["H", "8j", 0.0218, 0.2926, 0.2224], ["H", "8j", 0.0895, 0.291, 0.72], ["H", "8j", 0.1259, 0.3998, 0.4107], ["H", "8j", 0.1131, 0.2866, 0.1448], ["H", "8j", 0.2137, 0.3922, 0.6677], ["Cl", "4i", 0.3265, 0, 0.0404]], "relaxed_in": "r²SCAN+rVV10", "starting_structure": "a measured one from the Crystallography Open Database"}, "values": {"magnetic_order": "ferromagnetic", "kind_of_order_is_decided_in_this_method": false, "net_moment_μB_per_formula_unit": 3.0, "magnetisation_T": 0.11, "site_moments_μB": {"Co": 2.56, "O4": 0.04, "Cl": 0.1}, "list_of_orders": [{"order": "spins opposed in none of the Co–Co pairs at 3.69 Å, none at 8.32 Å and all at 10.38 Å", "energy_meV_per_magnetic_atom": 0.0}, {"order": "spins opposed in none of the Co–Co pairs at 3.69 Å, all at 8.32 Å and all at 10.38 Å", "energy_meV_per_magnetic_atom": 0.0}, {"order": "parallel spins", "energy_meV_per_magnetic_atom": 0}, {"order": "spins opposed in none of the Co–Co pairs at 3.69 Å, all at 8.32 Å and none at 10.38 Å", "energy_meV_per_magnetic_atom": 0.0}, {"order": "spins opposed in all of the Co–Co pairs at 3.69 Å, all at 8.32 Å and none at 10.38 Å", "energy_meV_per_magnetic_atom": 3.4}]}, "ground_state": {"method": "r²SCAN+rVV10", "program": "dft", "energy_above_hull_meV_per_atom": 214}, "notes_on_the_results": {"notes": ["By their coarse meshes of k-points, the list's energies can be several meV off.", "The magnetic order is undecided, since the lowest states are too close to rank with confidence. One of them has opposed spins and no net moment, and the values are for another.", "This is the lowest state found from 11 collinear starts. The list's distances and energies, per Co, are from rougher runs with fewer k-points, on the structure relaxed from parallel spins. With the full k-points, and relaxed only where that promised a gain, the best other state lies within 0.1 meV per Co of it. In the rougher runs, an opposed order at +1.7 meV per Co has a gap in r²SCAN+rVV10 that is 0.09 eV wider than parallel spins'. The list leaves out further states, from +1.7 up."]}}